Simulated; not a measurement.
{"formula": "CrTaSe4", "space_group": "P2/m", "property": "relaxed structure and formation energy", "method": {"name": "r²SCAN+rVV10", "program": "dft", "known_error": "On layered crystals in our tests, it missed measured formation enthalpies by 0.08 eV per atom and volumes by 1.9% on average. Its competing phases and elements may have used one too. Put on one zero, their energies agreed within 0.13 meV per atom in nine of ten, but about one magnetic run in fifty ended in another state."}, "notes": ["A learned potential took the relaxation's first steps, and DFT finished it. No distortion of lower symmetry was looked for, except any that an order of spins or orbitals brings, so the crystal may be unstable against one.", "The values with spin–orbit coupling rest on a further run, with no atom moved and the spins started along c. All the others leave it out.", "The hull is built from a list of measured and predicted phases of these elements, in the same method. Most of those were relaxed by a learned potential and then loosely by DFT, which in a few left the potential's cell as it was.", "In our tests the cohesive energies of 22 transition metals missed by 0.4 eV per atom on average, and a compound carries its elements' errors in proportion.", "The states at the Fermi level are averaged over about 0.1 eV.", "A label such as Se1 counts that element's sites, in the structure's order.", "The formation energy is relative to antiferromagnetic bcc Cr, bcc Ta and trigonal Se.", "Our list of phases has no other structure of this formula, so none was compared.", "Without a U, r²SCAN+rVV10 can turn an insulating sulfide or selenide with moments into a metal, as r²SCAN did GaV₄S₈ in our tests, though most such metals had no gap in HSE06 either.", "r²SCAN+rVV10 can give a metal moments that are too large, or that the real one lacks, and can choose the wrong order."], "structure": {"cell": {"a": 6.076, "b": 3.547, "c": 6.61, "beta": 107.49}, "sites": [["Cr", "1a", 0, 0, 0], ["Ta", "1e", 0.5, 0.5, 0], ["Se", "2m", 0.2469, 0, 0.7524], ["Se", "2n", 0.2399, 0.5, 0.2399]], "relaxed_in": "r²SCAN+rVV10", "before_relaxation": {"source": "a calculated one from the Alexandria database", "space_group": "P2/m", "cell": {"a": 6.036, "b": 3.525, "c": 7.301, "beta": 105.81}, "sites": [["Cr", "1a", 0, 0, 0], ["Ta", "1e", 0.5, 0.5, 0], ["Se", "2m", 0.2494, 0, 0.7722], ["Se", "2n", 0.2309, 0.5, 0.22]]}}, "values": {"formation_energy_eV_per_atom": -0.846, "energy_above_hull_meV_per_atom": 0, "cohesive_energy_eV_per_atom": 4.66, "band_gap_eV": 0.0, "states_at_fermi_level_per_eV_per_atom": 0.14, "unenhanced_sommerfeld_coefficient_mJ_per_K2_per_mol_of_atoms": 0.32, "density_g_per_cm3": 6.71, "volume_Å3_per_atom": 22.64, "magnetic_order": "antiferromagnetic", "kind_of_order_is_decided_in_this_method": true, "net_moment_μB_per_formula_unit": 0.0, "formation_energy_with_spin_orbit_eV_per_atom": -0.846, "band_gap_with_spin_orbit_eV": 0.0, "states_at_fermi_level_with_spin_orbit_per_eV_per_atom": 0.14, "dimensions_of_bonding": 2, "is_polar": false, "nearest_neighbours_Å": {"Cr–Se": 2.53, "Ta–Se": 2.55}, "neighbours": {"Cr": "6 Se at 2.53 Å [CrSe₆ octahedron, angles 86 to 94°]", "Ta": "6 Se (2 at 2.55 and 4 at 2.58 Å) [TaSe₆ octahedron, angles 87 to 93°]", "Se1": "1 Cr at 2.53 Å and 2 Ta at 2.58 Å", "Se2": "2 Cr at 2.53 Å and 1 Ta at 2.55 Å"}, "shortest_distances_of_other_pairs_Å": {"Cr–Ta": 3.52, "Cr–Cr": 3.55, "Ta–Ta": 3.55}, "lowest_mixture_of_other_formulas": [{"formula": "Cr2Se3", "space_group": "R-3", "share_of_atoms": 0.417, "formation_energy_eV_per_atom": -0.834, "structure_is_from": "the Materials Project"}, {"formula": "TaSe3", "space_group": "P2_1/m", "share_of_atoms": 0.333, "formation_energy_eV_per_atom": -0.762, "structure_is_from": "the Materials Project"}, {"formula": "TaSe2", "space_group": "P6_3/mmc", "share_of_atoms": 0.25, "formation_energy_eV_per_atom": -0.938, "structure_is_from": "the Materials Project"}], "energy_above_that_mixture_meV_per_atom": -10}, "notes_on_the_results": {"notes": ["Through its 6 Se, Cr shares edges with 2 Cr and 4 Ta. Through its 6 Se, Ta shares edges with 4 Cr and 2 Ta.", "The strongest bonds, judged by their lengths, form layers, and the shortest contact between those is Se–Se at 3.76 Å.", "It has no gap, as the valence and conduction bands overlap, by at least 0.29 eV.", "With spin–orbit coupling it has no gap, as the valence and conduction bands overlap by at least 0.22 eV. Without it there is none, as they overlap by at least 0.29 eV. The two overlaps come from different k-points, so a change in them needn't all be the coupling's."]}, "run_times": {"relaxation_and_ground_state": ["The learned potential PET-OMat, first guess at the structure, which DFT may not use (6 atoms): 16 s on 4 vCPUs (Intel Xeon).", "r²SCAN+rVV10 single point, 2 runs (6 atoms): 12 s (60 k-points, spin-polarised) and 13 s (336 k-points, light settings) on 4 vCPUs (AMD EPYC).", "r²SCAN+rVV10 single point, 23 runs (spin-polarised, light settings): from 8 s (6 atoms, 280 k-points) to 37 s (24 atoms, 84 k-points) on 16 vCPUs (AMD EPYC), summing to 5.1 min.", "r²SCAN+rVV10 relaxation, 6 runs (spin-polarised): from 24 s (6 atoms, 280 k-points, 6 steps) to 47 s (12 atoms, 336 k-points, 4 steps) on 16 vCPUs (AMD EPYC), summing to 3.7 min.", "r²SCAN+rVV10 single point with band energies, 3 runs (12 atoms, 336 k-points, spin-polarised): from 30 s (bands at 55 k-points) to 44 s (bands at 252 k-points) on 16 vCPUs (AMD EPYC), summing to 1.9 min.", "r²SCAN+rVV10 single point with density of states (12 atoms, 72 k-points, 576-point k-mesh for the density of states, spin-polarised): 21 s on 16 vCPUs (AMD EPYC).", "r²SCAN+rVV10+SOC single point with density of states (12 atoms, 72 k-points, 576-point k-mesh for the density of states): 6.1 min on 16 vCPUs (AMD EPYC).", "r²SCAN+rVV10+SOC single point with band energies (12 atoms, 72 k-points, bands at 16 k-points): 3.0 min on 16 vCPUs (AMD EPYC).", "Together these used 5.4 vCPU-hours."]}}